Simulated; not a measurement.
{"material": "amorphous Zr₈₁Ta₁₉ oxide", "nominal_atomic_percent": {"O": 67.69, "Ta": 6.14, "Zr": 26.17}, "how_its_cells_were_made": "The learned potential PET-MAD-S 1.6 cooled 6 melts of about 99 atoms (starting temperature 3600 to 4000 K) at 80 to 270 K/ps, with its pressure corrected to DFT's, to 45% of their starting temperature, and then to 300 K in a few ps. VASP, in r²SCAN+rVV10 without spin, then relaxed each glass's atoms and volume at 0 K. Springs kept the hot anions from pairing. So fast a quench leaves more disorder than a real glass has, and the composition may really crystallise or unmix.", "cell": "Number 1 of 6. One cell's values scatter about the glass's.", "atoms_in_the_cell": {"O": 67, "Ta": 6, "Zr": 26}, "structure": {"method": "A learned potential's quench, last relaxed in r²SCAN+rVV10 by our DFT code.", "cubic_cell_side_angstrom": 10.619, "positions_angstrom": {"O": [[1.22, 6.48, 9.06], [2.95, 0.79, 8.62], [4.12, 4.45, 4.78], [3.7, 1.26, 4.01], [6.55, 5.56, 10.48], [3.37, 8.35, 7.81], [3.47, 8.15, 2.67], [6.7, 3.12, 5.92], [7.21, 8.45, 0.53], [5.48, 9.33, 3.21], [1.9, 9.26, 0.57], [6.54, 6.19, 7.58], [10.34, 7.64, 7.09], [9.01, 0.47, 4.65], [8.31, 4.5, 1.5], [0.86, 1.75, 5.36], [1.84, 6.29, 3.4], [2.16, 10.31, 3.03], [4.55, 8.44, 10.59], [1.65, 6.05, 6.49], [2.69, 3.64, 10.02], [9.76, 9.28, 0.04], [6.82, 6.66, 2.47], [3.53, 7.47, 5.25], [6.24, 3.35, 3.35], [8.87, 6.15, 8.53], [7.73, 3.66, 8.88], [9.49, 5.53, 5.47], [1.11, 9.09, 8.78], [5.77, 2.98, 0.77], [5.05, 3.19, 8.69], [7.97, 9.15, 3.01], [4.37, 1.01, 1.41], [1.33, 4.33, 4.64], [5.1, 9.46, 5.75], [0.67, 1.69, 2.7], [0.3, 1.05, 8.34], [1.86, 6.82, 0.88], [10.06, 7.16, 2.67], [2.14, 1.31, 0.46], [9.28, 6.79, 0.28], [5.52, 0.68, 9.09], [2.15, 3.02, 7.06], [9.53, 3.5, 3.92], [10.4, 9.61, 2.39], [7.14, 0.42, 6.42], [8.13, 0.94, 8.71], [0.13, 4.04, 7.98], [6.68, 7.47, 5.38], [4.8, 1.55, 6.64], [2.77, 10.33, 6.19], [9.91, 3.96, 10.35], [4.02, 5.58, 7.27], [6.95, 0.37, 0.69], [4.45, 5.78, 1.71], [1.29, 8.68, 4.56], [8.61, 8.86, 5.8], [9.99, 1.51, 0.09], [8.19, 1.93, 2.38], [3.08, 3.36, 2.26], [6.35, 1.02, 3.94], [0.62, 4.42, 1.86], [8.56, 9.01, 8.41], [0.36, 10.2, 6.33], [3.66, 5.88, 9.75], [5.87, 8.87, 8.13], [9.13, 2.32, 6.65]], "Ta": [[1.71, 1.14, 6.99], [2.6, 1.56, 2.36], [6.29, 1.53, 1.92], [2.75, 5.67, 4.98], [8.45, 5.21, 10.2], [8.92, 8.41, 1.66]], "Zr": [[4.92, 2.61, 4.9], [10.1, 7.72, 9.16], [2.67, 4.99, 1.05], [7.02, 9.77, 9.62], [1.51, 8.35, 6.62], [3.69, 9.48, 4.19], [10.52, 5.36, 3.46], [2.2, 4.92, 8.29], [5.15, 7.43, 6.7], [9.02, 10.51, 6.99], [6.62, 2.11, 7.71], [5.38, 5.13, 8.84], [0.73, 10.62, 10.26], [8.43, 6.9, 6.52], [1.46, 8.22, 2.38], [3.98, 1.94, 10.11], [8.02, 2.26, 4.54], [6.28, 4.84, 1.95], [9.85, 2.86, 1.63], [6.99, 9.6, 4.73], [0.3, 10.61, 4.15], [2.77, 7.91, 9.88], [4.48, 10.31, 7.55], [5.35, 7.88, 1.75], [9.55, 2.58, 8.91], [0.03, 3.66, 6.03]]}}, "density": {"method": "The volume that VASP's r²SCAN+rVV10 gave after the learned potential's quench.", "known_error": "It was 4% from the measured density (root mean square) in 45 oxide glasses and dense films.", "g_per_cm3": 6.28}, "thermal_conductivity": {"method": "Calculated by the harmonic theory of Allen and Feldman, in r²SCAN+rVV10 without spin, by our plane-wave PAW DFT code. That relaxed the cell's atoms again at its volume, to 0.003 eV/Å, and found its force constants by perturbation theory, at 500 eV and Γ. They were interpolated to 4×4×4 wavevectors, with the long-ranged forces of the Born charges. A mode's diffusivity sums its couplings to the others by the heat flux, and we gave that sum's delta function a Gaussian's standard deviation of 1.2 meV, which is four spacings of the lower half of the modes. The modes have Bose–Einstein statistics, and the structure is frozen at every temperature. Anharmonicity, the long free paths of sound waves, any electrons' heat and a film's interfaces are left out.", "known_error": "It usually reads low, and it failed its check on films. For about 55 bulk oxide glasses at room temperature, it gave a median 0.8 of the measured value, and 0.65 to 1.1 for eight in ten. About a quarter of those were measured as diffusivities, which we multiplied by our own heat capacities. For 19 oxide and nitride films the median was 0.8 too, but that range was 0.5 to 1.6, and it predicted the changes between one laboratory's films no better than assuming none. In–Zn and In–Ga–Zn oxides read 0.45 to 0.75, and no oxide of Hf or Zr could be checked. Other temperatures are nearly unchecked, and the cold values can be much lower still, as Si₃N₄'s was at 100 K.", "at_300_k_w_per_m_k": 0.98, "along_x_y_and_z_at_300_k_w_per_m_k": [0.954, 0.969, 1.02], "by_temperature_w_per_m_k": {"100 K": 0.464, "150 K": 0.664, "200 K": 0.807, "250 K": 0.909, "300 K": 0.98, "400 K": 1.07, "500 K": 1.12, "600 K": 1.15}}, "dielectric_response": {"method": "Perturbation theory in r²SCAN+rVV10 by our DFT code, on a shifted 2×2×2 mesh, with the ions' part from the harmonic modes at Γ. One soft mode can dominate that part in a cell.", "known_error": "These weren't themselves checked against measurements. In 356 oxide cells both constants were a median 2% above those of a method in VASP, whose static constant erred by about 25% against measured oxides. That one was 1.6 to 1.8 times too high for five of nine films with much La or Zr, and only 0.4 to 0.6 of the four highest measured constants, those of Nb₂O₅, SrTa₂O₆, LaLuO₃ and a bismuth borate.", "electronic_dielectric_constant": 4.87, "static_dielectric_constant": 23.5, "mean_born_charges_e": {"O": -2.57, "Ta": 6.11, "Zr": 5.23}}, "notes_on_the_results": {"remarks": ["2 of the 6 melts showed Bragg peaks at first, and ended amorphous only when cooled again, faster."]}, "run_times": ["r²SCAN+rVV10 relaxation, perturbation theory with a field and Allen–Feldman sums in our DFT code (99 atoms): 454 s on 16 vCPUs (AMD EPYC)."]}